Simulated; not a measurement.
{"formula": "Ba3CaS4", "space_group": "P4/mmm", "property": "refractive index and optical absorption", "method": {"name": "r²SCAN+rVV10 by independent particles, moved to HSE06's gap, without excitons, local fields, phonons or spin–orbit coupling", "program": "dft", "known_error": "In our tests on 54 crystals with direct gaps over 1.2 eV, it missed the refractive index measured below the gap by 3% on average, while Abbe numbers were about a quarter too high, and absorption near the edge was often only half the measured."}, "notes": ["The onsets share the error of HSE06's gap. In our tests on 150 semiconductors to which it gave 1 to 4 eV, HSE06 missed the measured gap by 0.3 eV on average, and was up to about 1 eV too narrow in ionic ones.", "The remaining notes are on the crystal's structure and ground state.", "The gap in r²SCAN+rVV10 is typically 20 to 30% too narrow, by our tests."], "structure": {"cell": {"a": 4.431, "c": 12.433}, "sites": [["Ba", "1a", 0, 0, 0], ["Ba", "2h", 0.5, 0.5, 0.2573], ["Ca", "1b", 0, 0, 0.5], ["S", "1c", 0.5, 0.5, 0], ["S", "1d", 0.5, 0.5, 0.5], ["S", "2g", 0, 0, 0.2651]], "relaxed_in": "r²SCAN+rVV10", "starting_structure": "a calculated one from the Open Quantum Materials Database"}, "values": {"refractive_index_at_long_wavelengths": 2.11, "electronic_permittivity": 4.46, "refractive_index_at_589_nm": 2.21, "birefringence_at_long_wavelengths": 0.006, "birefringence_at_589_nm": 0.008, "abbe_number": 15, "onset_of_direct_absorption_at_1_per_μm_eV": 3.17, "onset_above_band_gap_eV": 0.16, "onset_of_direct_absorption_at_10_per_μm_eV": 3.75, "direct_absorption_at_589_nm_per_μm": 0, "efficiency_of_an_ideal_solar_cell_0.5_μm_thick_by_direct_absorption_percent": 3.1}, "ground_state": {"method": "r²SCAN+rVV10", "program": "dft", "energy_above_hull_meV_per_atom": 70, "magnetic_order": "none"}, "notes_on_the_results": {"notes": ["Every transition is moved up by 0.61 eV, which makes the least direct gap 3.02 eV, as in HSE06. That is also its band gap.", "The transition across r²SCAN+rVV10's least direct gap, at Γ, is weak: its Kane energy 2|p|²/m is 0.34 eV, as a mean over polarisations (0.50 across c and 0.00 along c). That is summed over the 3 transitions within about 0.03 eV of the lowest. The first transition at that point whose mean Kane energy is 1 eV or more lies 0.31 eV higher.", "The polarisations' onsets lie close together: their spread, from where one reaches 1 per μm to where all do, is 0.08 eV.", "Up to 10 eV, the mean ε₂, smoothed by 0.1 eV, has a peak of 7.2 at 7.7 eV.", "Sunlight (AM1.5G) offers 1.8 mA/cm² above the band gap of 3.02 eV, of which a film 500 nm thick on a mirror, with no reflection at its front, absorbs 1.3. With only the radiative loss of a perfect absorber with that gap, a film's efficiency would be 3.1%.", "The remaining notes are on the crystal's structure and ground state.", "The crystal's relaxation began in space group Pmm2 with 8 atoms in the primitive cell, and ended within 0.03 Å of the higher symmetry of space group P4/mmm."]}, "run_times": {"this_property": ["HSE06 single point with band energies (8 atoms, 36 k-points, bands at 4 k-points): 12 s on 16 vCPUs (AMD EPYC).", "r²SCAN+rVV10 single point with independent-particle optics (8 atoms, 80 k-points, 40-point k-mesh for the optics, 96 bands, k·p interpolation between the k-points): 48 s on 4 vCPUs (AMD EPYC).", "r²SCAN+rVV10 single point with independent-particle optics (8 atoms, 80 k-points, 1 k-point for the optics, 36 empty bands): 18 s on 4 vCPUs (AMD EPYC).", "Together these used 7.6 vCPU-minutes."]}}